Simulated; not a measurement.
{"series": "Guests in place of Si at the metastable form of the coincidence interface of C54 TiSi2(001) with N-terminated TiN(111)", "what_changes": "the guest", "about": "These values are gathered from the members' own records, and the series may have further members that aren't given here. A pair of members is compared in the methods that have both. The methods disagree on it if two put it in opposite orders, each by more than any stated margin, and it's otherwise too close to tell if one is within that margin. Signs are counted likewise. A percentage is null where the mean size is within the margin. Agreement between methods doesn't show that they're right.", "quantities": [{"quantity": "segregation energy, in eV: the guest's lowest form at the interface less its lowest in the bulk, so negative where it's bound", "methods_and_checks": ["r²SCAN relaxations, from a learned potential's search, with the other methods as single points on those structures, scaled to their own lattices. They're at 0 K, with one guest in a small periodic cell. A guest is kept to its named sort of site, in the bulk too, though it may prefer another. In our tests on 6 cases at interfaces, twice the area moved the lowest segregation energy by 0.04 eV on average (8% of the mean size, and at most 0.11 eV), and the change in the work of separation by 0.07 eV on average (8% of the mean size, and at most 0.18 eV). Harder searches on other potentials found a form over 0.05 eV lower, in the bulk or at the interface, in none of 20 random cases, and on the faces in 4 of 20. None of those tests had a compound wire or SiO2. Too few measurements could be compared to pass or fail our segregation energies at interfaces. Against the only one, a loosely measured enthalpy at Al's interface with Al₂O₃, r²SCAN bound the guest too weakly, by 57% of the measured size. The clean interface already has Ti near a site of the crystal's Si (0.5 Å from the plane). Sites here are named by their atoms in the clean cell. So a guest or vacancy in such an atom's place is really on the other sublattice, and its binding includes that antisite's removal, while the other element in its place restores the crystal's order."], "members": [{"member": "B in place of Si", "note": "The clean interface is only metastable. ", "r²SCAN": -1.69, "PBEsol": -1.24, "RPBE": -1.49}, {"member": "S in place of Si", "note": "The clean interface is only metastable. ", "r²SCAN": -0.93, "PBEsol": -0.82, "RPBE": -0.87}, {"member": "Cl in place of Si", "note": "The clean interface is only metastable. ", "r²SCAN": -1.39, "PBEsol": -1.29, "RPBE": -1.41}, {"member": "Ti in place of Si", "note": "The clean interface is only metastable. ", "r²SCAN": -3.52, "PBEsol": -3.51, "RPBE": -3.29}], "agreement": {"margin": 0.05, "all methods": {"on_each_member's_sign": {"agree": 4, "disagree": 0}, "on_each_pair's_order": {"agree": 5, "disagree": 0, "too_close_to_tell": 1}}, "PBEsol against r²SCAN": {"on_each_member's_sign": {"agree": 4, "disagree": 0}, "on_each_pair's_order": {"agree": 5, "disagree": 0, "too_close_to_tell": 1}, "mean_difference": 0.168, "mean_absolute_difference_as_percent_of_the_mean_size": 8.9, "mean_absolute_difference_in_changes_between_members_as_percent_of_their_mean_size": 16.5}, "RPBE against r²SCAN": {"on_each_member's_sign": {"agree": 4, "disagree": 0}, "on_each_pair's_order": {"agree": 6, "disagree": 0}, "mean_difference": 0.117, "mean_absolute_difference_as_percent_of_the_mean_size": 6.8, "mean_absolute_difference_in_changes_between_members_as_percent_of_their_mean_size": 11.0}}}, {"quantity": "change in the ideal work of separation, in eV for each guest, when the interface is parted into two free faces, with the guest on the face of the wire", "methods_and_checks": ["r²SCAN relaxations, from a learned potential's search, with the other methods as single points on those structures, scaled to their own lattices. They're at 0 K, with one guest in a small periodic cell. A guest is kept to its named sort of site, in the bulk too, though it may prefer another. In our tests on 6 cases at interfaces, twice the area moved the lowest segregation energy by 0.04 eV on average (8% of the mean size, and at most 0.11 eV), and the change in the work of separation by 0.07 eV on average (8% of the mean size, and at most 0.18 eV). Harder searches on other potentials found a form over 0.05 eV lower, in the bulk or at the interface, in none of 20 random cases, and on the faces in 4 of 20. None of those tests had a compound wire or SiO2. This sort missed its lab check, of the sign of a guest's effect on adhesion. With the guest in the lowest form that counted on either face, r²SCAN (in some cases r²SCAN+rVV10) had the right sign in 12 of 13 cases where it lowers a measured adhesion, and in 6 of 11 where it raises one (3 of 11 before we found values on oxides' faces unsound, and stopped counting them). With the guest kept on the wire's face those were 9 of 13 and 9 of 11. Most of the measurements are loose, and a bare face can be far more reactive than a real one. The clean interface already has Ti near a site of the crystal's Si (0.5 Å from the plane). Sites here are named by their atoms in the clean cell. So a guest or vacancy in such an atom's place is really on the other sublattice, and its binding includes that antisite's removal, while the other element in its place restores the crystal's order."], "members": [{"member": "B in place of Si", "note": "The clean interface is only metastable. Relaxed again without the guest, the host of the form on the TiSi2 ends in another form, 0.57 eV below the clean parted cell in r²SCAN. The guest's energies there count from that host. If it takes that form only once the guest has gone, they're too high by as much. A form that counts on the faces moves three or more of the host's atoms by over 0.6 Å in this narrow cell, so its energy may depend on the coverage. In r²SCAN, on the faces, the cell without the guest is magnetic, which may be an artefact. The clean TiSi2 parts more easily within itself, so this isn't where the joint would break, and its own atoms may also gain by staying on the other face. So its faces are metastable, and the value of a guest that disturbs them is unsure by up to about 1.8 eV.", "r²SCAN": -0.42, "PBEsol": -0.96, "RPBE": -0.48}, {"member": "S in place of Si", "note": "The clean interface is only metastable. A form that counts on the faces moves three or more of the host's atoms by over 0.6 Å in this narrow cell, so its energy may depend on the coverage. In r²SCAN and RPBE, on the faces, the cell without the guest is magnetic, which may be an artefact. The clean TiSi2 parts more easily within itself, so this isn't where the joint would break, and its own atoms may also gain by staying on the other face. So its faces are metastable, and the value of a guest that disturbs them is unsure by up to about 1.8 eV.", "r²SCAN": -2.24, "PBEsol": -1.88, "RPBE": -2.17}, {"member": "Cl in place of Si", "note": "The clean interface is only metastable. Relaxed again without the guest, the host of the form on the TiSi2 ends in another form, 0.76 eV below the clean parted cell in r²SCAN. The guest's energies there count from that host. If it takes that form only once the guest has gone, they're too high by as much. In r²SCAN, on the faces, the cell without the guest is magnetic, which may be an artefact. The clean TiSi2 parts more easily within itself, so this isn't where the joint would break, and its own atoms may also gain by staying on the other face. So its faces are metastable, and the value of a guest that disturbs them is unsure by up to about 1.8 eV.", "r²SCAN": -3.12, "PBEsol": -2.86, "RPBE": -3.03}, {"member": "Ti in place of Si", "note": "The clean interface is only metastable. Relaxed again without the guest, the host of the form on the TiSi2 ends in another form, 0.16 eV below the clean parted cell in r²SCAN. The guest's energies there count from that host. If it takes that form only once the guest has gone, they're too high by as much. Relaxed again without the guest, the host of the form on the TiN ends in another form, 0.46 eV below the clean parted cell in r²SCAN. The guest's energies there count from that host. If it takes that form only once the guest has gone, they're too high by as much. In r²SCAN and RPBE, on the faces, the cell without the guest is magnetic, which may be an artefact. The clean TiSi2 parts more easily within itself, so this isn't where the joint would break, and its own atoms may also gain by staying on the other face. So its faces are metastable, and the value of a guest that disturbs them is unsure by up to about 1.8 eV.", "r²SCAN": 1.68, "PBEsol": 1.79, "RPBE": 1.63}], "agreement": {"margin": 0.05, "all methods": {"on_each_member's_sign": {"agree": 4, "disagree": 0}, "on_each_pair's_order": {"agree": 6, "disagree": 0}}, "PBEsol against r²SCAN": {"on_each_member's_sign": {"agree": 4, "disagree": 0}, "on_each_pair's_order": {"agree": 6, "disagree": 0}, "mean_difference": 0.0475, "mean_absolute_difference_as_percent_of_the_mean_size": 17.0, "mean_absolute_difference_in_changes_between_members_as_percent_of_their_mean_size": 17.6}, "RPBE against r²SCAN": {"on_each_member's_sign": {"agree": 4, "disagree": 0}, "on_each_pair's_order": {"agree": 6, "disagree": 0}, "mean_difference": 0.0125, "mean_absolute_difference_as_percent_of_the_mean_size": 3.6, "mean_absolute_difference_in_changes_between_members_as_percent_of_their_mean_size": 3.5}}}]}